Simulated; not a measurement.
{"material": "C49-TiSi₂ on BAs(001)", "family": "semiconductors under one contact", "design": {"semiconductor": "BAs", "face": "(001)", "contact": "C49-TiSi2"}, "name": "C49-TiSi₂ on BAs(001)", "semiconductor": "BAs", "semiconductor_face": "(001)", "contact": "C49-TiSi2", "contact_structure": "C49", "contact_space_group": "Cmcm", "spin": "none, so any magnetic order is left out", "terminating_element": null, "segregated_element": null, "method": "Periodic cells of alternating semiconductor and contact, each with two interfaces and its own orientation of the contact, which takes the strain. The learned potential PET-MAD chose each cell's endings and arrangement. Our DFT code then relaxed all but the semiconductor's middle in r²SCAN (PAW, 480 eV). A barrier joins r²SCAN's Fermi level to the bulk's HSE06 band edges through the electrostatic potential in that middle, with spin–orbit coupling in the valence edge. It and the interface energy are means of the cell's two interfaces. The interface energy is against the bulk semiconductor and the strained contact, whose strain energy is the learned potential's, at the chemical potentials given, which are in the middle of any range that is left free, and against the pure element for any added atoms. That with no reservoir has each cell at the potentials that favour it least, of those that the two crystals allow. A relaxation has settled once its forces are under 0.12 eV/Å and the next step promises under 0.03 eV, or once they are under 0.35 eV/Å and two steps have gained under 0.03 eV.", "check_against_measurements": {"summary": "The calculated electron barriers were compared with 84 published values, for cleanly laid metals and a few silicides on 16 semiconductors, and their difference between two semiconductors under one contact was 0.42 eV off (root mean square), or 0.38 eV without two partly finished cases. Diamond, SiC, GaN and ZnO were then set aside, as their barriers had been 0.6 to 1.2 eV off in separate checks of changing the contact, and on the other eleven it was 0.30 eV off, against 0.58 eV for predicting none, with barriers that were 0.16 eV too low on average, and nearly 0.4 eV on ZnS, ZnTe and CdTe. The difference between two contacts on one III–V crystal was worse than predicting none, and so was that between two nitrides or other such compounds on Si or Ge. On Ge, counting a later comparison, six of the seven contacts that were calculated under 0.35 eV measure 0.49 to 0.60. The ordered alloys, InAs, GaSb, AlSb, AlP, BP, BAs, BeTe, CdSe, the polar faces of CdS, compound contacts on any of these but Si and Ge, hole barriers, interface energies and the effect of changing the face are unchecked.", "properties": {"electron barrier": {"bar": "missed, with an error in a change of 0.42 eV, against a bar of 0.40 and 1.50 for predicting no change, once two partly finished cases are counted", "least_change_taken_as_resolved": "0.45 eV"}}, "failed": {"a barrier's change between two contacts on one III–V crystal": "an error in a change of 0.22 eV, against a bar of 0.40 and 0.17 for predicting no change", "a barrier's change between two nitrides or other such compounds on Si or Ge": "an error in a change of 0.36 eV, against a bar of 0.40 and 0.26 for predicting no change"}}, "notes": ["arsenic's chemical potential is against its layers as r²SCAN relaxed them, which lie much further apart than in grey arsenic", "every interface is clean and at 0 K; the search lets the outer 3 to 4 Å of each crystal mix, which for a reactive metal can take up most or all of the contact, as that may be only 11 Å thick", "the search is short and can miss the lowest arrangement, and the barriers have no image lowering or band bending", "the k-mesh is shifted to leave out the zone's centre, so states at a band's very edge aren't sampled; a negative barrier means that the Fermi level lies in the band, and its size is rough", "VASP supplied the band edges' small steps from the k-mesh to the true extrema, and the spin–orbit shift"], "caution": "Some of these results are doubtful; see the notes after them.", "electron_barrier_eV": 0.67, "hole_barrier_eV": 1.09, "hse06_band_gap_eV": 1.76, "interface_energy_J_per_m2": 0.59, "interface_energy_with_no_reservoir_J_per_m2": 1.54, "values_are": "means over the cells", "cells_without_a_result": 0, "barrier_standard_error_eV": 0.1, "barrier_standard_error_is": "from the 0.14 eV by which such a contact's cells usually scatter", "chemical_potentials_against_the_elements_eV": {"B": -0.1, "As": -0.1, "Ti": -0.83, "Si": -0.41}, "cells": [{"contact_face": "(010)", "contact_strains_percent": [-4.0, -5.1], "area_angstrom2": 45.8, "formula": "As36B32Si40Ti24", "electron_barrier_eV": 0.74, "hole_barrier_eV": 1.02, "interface_energy_J_per_m2": 0.52, "k_mesh": [4, 4, 1], "largest_force_eV_per_angstrom": 0.045, "relaxation_settled": true, "thickest_mixed_layer_angstrom": 0.0, "contact_atoms": 64, "contact_atoms_over_3.6_angstrom_from_the_semiconductors": 44, "structure_from_the_learned_potential": {"lattice_angstrom": [[6.769, 0.0, 0.0], [0.0, 6.769, 0.0], [1.7, -1.683, 39.481]], "species": ["Si", "Si", "Si", "Si", "Si", "Si", "Si", "Si", "Ti", "Ti", "Ti", "Ti", "As", "As", "As", "As", "B", "B", "B", "B", "As", "As", "As", "As", "B", "B", "B", "B", "As", "As", "As", "As", "B", "B", "B", "B", "As", "As", "As", "As", "B", "B", "B", "B", "As", "As", "As", "As", "B", "B", "B", "B", "As", "As", "As", "As", "B", "B", "B", "B", "As", "As", "As", "As", "B", "B", "B", "B", "As", "As", "As", "As", "B", "B", "B", "B", "As", "As", "As", "As", "Ti", "Ti", "Ti", "Ti", "Si", "Si", "Si", "Si", "Si", "Si", "Si", "Si", "Ti", "Ti", "Ti", "Ti", "Si", "Si", "Si", "Si", "Si", "Si", "Si", "Si", "Ti", "Ti", "Ti", "Ti", "Si", "Si", "Si", "Si", "Si", "Si", "Si", "Si", "Ti", "Ti", "Ti", "Ti", "Si", "Si", "Si", "Si", "Si", "Si", "Si", "Si", "Ti", "Ti", "Ti", "Ti"], "cartesian_positions_angstrom": [[6.77, 3.372, -12.174], [6.77, 6.756, -12.174], [3.385, 3.372, -12.174], [3.385, 6.756, -12.173], [1.693, 5.065, -12.157], [5.077, 5.065, -12.157], [1.693, 1.68, -12.157], [5.077, 1.68, -12.157], [1.694, 3.372, -10.179], [5.078, 6.756, -10.179], [5.078, 3.372, -10.179], [1.694, 6.756, -10.179], [3.384, 5.066, -9.04], [3.384, 1.682, -9.04], [6.768, 5.066, -9.04], [6.768, 1.682, -9.04], [5.077, 1.692, -7.772], [1.693, 1.692, -7.772], [1.693, 5.077, -7.772], [5.077, 5.077, -7.772], [1.691, 0.0, -6.571], [5.077, 0.0, -6.57], [5.077, 3.385, -6.571], [1.691, 3.385, -6.571], [3.384, 3.386, -5.383], [3.384, 6.77, -5.383], [-0.0, 3.386, -5.382], [-0.0, 6.77, -5.382], [3.385, 5.078, -4.185], [3.385, 1.694, -4.185], [0.001, 5.078, -4.185], [0.001, 1.694, -4.185], [5.077, 1.692, -2.992], [5.077, 5.077, -2.992], [1.692, 1.692, -2.992], [1.692, 5.077, -2.992], [5.077, 3.384, -1.795], [5.077, 6.769, -1.795], [1.692, 3.384, -1.795], [1.692, 6.769, -1.795], [0.0, 6.769, -0.598], [0.0, 3.384, -0.598], [3.384, 6.769, -0.598], [3.384, 3.384, -0.598], [0.0, 1.692, 0.598], [0.0, 5.077, 0.598], [3.384, 1.692, 0.598], [3.384, 5.077, 0.598], [1.692, 5.077, 1.795], [1.692, 1.692, 1.795], [5.077, 5.077, 1.795], [5.077, 1.692, 1.795], [1.692, 6.769, 2.992], [1.692, 3.384, 2.992], [5.077, 6.769, 2.992], [5.077, 3.384, 2.992], [3.384, 3.385, 4.188], [3.384, 6.766, 4.187], [-0.001, 3.385, 4.188], [-0.001, 6.766, 4.187], [3.384, 5.076, 5.384], [3.384, 1.691, 5.38], [-0.0, 5.076, 5.384], [-0.0, 1.691, 5.38], [1.691, 1.691, 6.577], [5.076, 1.691, 6.577], [5.076, 5.075, 6.581], [1.691, 5.075, 6.581], [1.691, 6.769, 7.765], [5.076, 0.0, 7.764], [1.691, 3.382, 7.766], [5.076, 3.382, 7.766], [3.382, 6.766, 8.967], [6.767, 6.766, 8.967], [3.382, 3.382, 8.968], [6.767, 3.382, 8.968], [3.386, 1.69, 10.236], [3.386, 5.074, 10.236], [6.77, 5.074, 10.236], [6.77, 1.69, 10.236], [5.078, -0.0, 11.37], [1.693, 3.384, 11.37], [1.693, -0.0, 11.37], [5.078, 3.384, 11.37], [6.77, 6.767, 13.351], [3.386, 6.767, 13.351], [6.77, 3.382, 13.351], [3.386, 3.382, 13.351], [1.694, 1.69, 13.366], [5.078, 1.69, 13.366], [1.694, 5.075, 13.366], [5.078, 5.075, 13.366], [3.386, 1.689, 15.377], [3.386, 5.074, 15.377], [6.77, 1.689, 15.377], [6.77, 5.074, 15.377], [1.693, 3.381, 16.042], [1.693, 6.766, 16.042], [5.077, 3.381, 16.042], [5.077, 6.766, 16.042], [1.696, 1.688, 17.669], [1.696, 5.073, 17.669], [5.08, 1.688, 17.669], [5.08, 5.073, 17.669], [6.774, 3.38, 18.333], [6.774, 6.765, 18.333], [3.389, 3.38, 18.333], [3.389, 6.765, 18.333], [6.774, 1.689, 20.335], [6.774, 5.074, 20.335], [3.389, 1.689, 20.335], [3.389, 5.074, 20.335], [1.697, 3.382, 20.341], [1.697, 6.766, 20.341], [5.081, 3.382, 20.341], [5.081, 6.766, 20.341], [1.696, 1.689, 22.343], [1.696, 5.073, 22.343], [5.081, 1.689, 22.343], [5.081, 5.073, 22.343], [6.773, 3.38, 23.014], [6.773, 6.765, 23.014], [3.388, 3.38, 23.014], [3.388, 6.765, 23.014], [6.775, 1.688, 24.641], [6.775, 5.072, 24.641], [3.391, 1.688, 24.641], [3.391, 5.072, 24.641], [5.084, 3.38, 25.299], [5.084, 6.764, 25.299], [1.7, 3.38, 25.299], [1.7, 6.764, 25.299]]}, "structure_relaxed_in_r2scan": {"lattice_angstrom": [[6.769, 0.0, 0.0], [0.0, 6.769, 0.0], [1.696, -1.688, 39.564]], "species": ["Si", "Si", "Si", "Si", "Si", "Si", "Si", "Si", "Ti", "Ti", "Ti", "Ti", "As", "As", "As", "As", "B", "B", "B", "B", "As", "As", "As", "As", "B", "B", "B", "B", "As", "As", "As", "As", "B", "B", "B", "B", "As", "As", "As", "As", "B", "B", "B", "B", "As", "As", "As", "As", "B", "B", "B", "B", "As", "As", "As", "As", "B", "B", "B", "B", "As", "As", "As", "As", "B", "B", "B", "B", "As", "As", "As", "As", "B", "B", "B", "B", "As", "As", "As", "As", "Ti", "Ti", "Ti", "Ti", "Si", "Si", "Si", "Si", "Si", "Si", "Si", "Si", "Ti", "Ti", "Ti", "Ti", "Si", "Si", "Si", "Si", "Si", "Si", "Si", "Si", "Ti", "Ti", "Ti", "Ti", "Si", "Si", "Si", "Si", "Si", "Si", "Si", "Si", "Ti", "Ti", "Ti", "Ti", "Si", "Si", "Si", "Si", "Si", "Si", "Si", "Si", "Ti", "Ti", "Ti", "Ti"], "cartesian_positions_angstrom": [[6.769, 3.376, -12.251], [6.769, 6.761, -12.251], [3.385, 3.376, -12.251], [3.385, 6.761, -12.251], [1.692, 5.069, -12.22], [5.077, 5.069, -12.22], [1.692, 1.684, -12.22], [5.077, 1.684, -12.22], [1.692, 3.376, -10.244], [5.077, 6.761, -10.244], [5.077, 3.376, -10.244], [1.692, 6.761, -10.244], [3.384, 5.071, -9.066], [3.384, 1.686, -9.066], [6.769, 5.071, -9.066], [6.769, 1.686, -9.066], [5.077, 1.691, -7.786], [1.693, 1.691, -7.786], [1.693, 5.075, -7.786], [5.077, 5.075, -7.786], [1.692, -0.001, -6.581], [5.077, -0.001, -6.581], [5.077, 3.383, -6.581], [1.692, 3.383, -6.581], [3.384, 3.384, -5.382], [3.384, 6.768, -5.382], [-0.0, 3.384, -5.382], [-0.0, 6.768, -5.382], [3.384, 5.076, -4.186], [3.384, 1.692, -4.186], [-0.0, 5.076, -4.186], [-0.0, 1.692, -4.186], [5.077, 1.692, -2.992], [5.077, 5.077, -2.992], [1.692, 1.692, -2.992], [1.692, 5.077, -2.992], [5.077, 3.384, -1.795], [5.077, 6.769, -1.795], [1.692, 3.384, -1.795], [1.692, 6.769, -1.795], [0.0, 6.769, -0.598], [0.0, 3.384, -0.598], [3.384, 6.769, -0.598], [3.384, 3.384, -0.598], [0.0, 1.692, 0.598], [0.0, 5.077, 0.598], [3.384, 1.692, 0.598], [3.384, 5.077, 0.598], [1.692, 5.077, 1.795], [1.692, 1.692, 1.795], [5.077, 5.077, 1.795], [5.077, 1.692, 1.795], [1.692, 6.769, 2.992], [1.692, 3.384, 2.992], [5.077, 6.769, 2.992], [5.077, 3.384, 2.992], [3.385, 3.384, 4.182], [3.385, 6.768, 4.183], [0.0, 3.384, 4.182], [0.0, 6.769, 4.183], [3.385, 5.076, 5.376], [3.385, 1.692, 5.376], [0.0, 5.076, 5.375], [0.0, 1.692, 5.376], [1.692, 1.691, 6.568], [5.077, 1.691, 6.568], [5.077, 5.076, 6.568], [1.692, 5.076, 6.568], [1.692, 6.768, 7.766], [5.077, -0.001, 7.766], [1.692, 3.383, 7.765], [5.077, 3.383, 7.765], [3.385, 6.768, 8.97], [6.769, 6.768, 8.97], [3.385, 3.383, 8.97], [6.769, 3.383, 8.97], [3.386, 1.691, 10.246], [3.386, 5.075, 10.246], [6.771, 5.075, 10.246], [6.771, 1.69, 10.246], [5.079, -0.002, 11.42], [1.695, 3.383, 11.42], [1.695, -0.002, 11.42], [5.079, 3.383, 11.42], [6.771, 6.767, 13.383], [3.387, 6.767, 13.383], [6.771, 3.382, 13.383], [3.387, 3.382, 13.383], [1.695, 1.69, 13.419], [5.079, 1.69, 13.419], [1.695, 5.075, 13.419], [5.079, 5.075, 13.419], [3.387, 1.69, 15.443], [3.387, 5.074, 15.443], [6.772, 1.69, 15.443], [6.772, 5.074, 15.443], [1.695, 3.382, 16.087], [1.695, 6.766, 16.087], [5.079, 3.382, 16.087], [5.079, 6.766, 16.087], [1.696, 1.69, 17.677], [1.696, 5.074, 17.677], [5.08, 1.69, 17.677], [5.08, 5.074, 17.677], [6.772, 3.382, 18.35], [6.772, 6.766, 18.35], [3.388, 3.382, 18.35], [3.388, 6.766, 18.35], [6.773, 1.689, 20.361], [6.773, 5.074, 20.361], [3.388, 1.689, 20.361], [3.388, 5.074, 20.361], [1.696, 3.382, 20.372], [1.696, 6.766, 20.372], [5.081, 3.382, 20.372], [5.081, 6.766, 20.372], [1.696, 1.689, 22.393], [1.696, 5.074, 22.393], [5.081, 1.689, 22.393], [5.081, 5.074, 22.393], [6.773, 3.381, 23.049], [6.773, 6.766, 23.049], [3.388, 3.381, 23.049], [3.388, 6.766, 23.049], [6.773, 1.689, 24.646], [6.773, 5.074, 24.646], [3.389, 1.689, 24.646], [3.389, 5.074, 24.646], [5.081, 3.381, 25.285], [5.081, 6.766, 25.285], [1.696, 3.381, 25.285], [1.696, 6.766, 25.285]]}}, {"contact_face": "(110)", "contact_strains_percent": [-3.1, -5.1], "area_angstrom2": 45.8, "formula": "As40B36Si24Ti20", "electron_barrier_eV": 0.6, "hole_barrier_eV": 1.16, "interface_energy_J_per_m2": 0.67, "rough_electron_barriers_at_the_semiconductors_upper_and_lower_faces_from_the_field_in_its_middle_eV": [0.66, 0.54], "k_mesh": [4, 4, 1], "largest_force_eV_per_angstrom": 0.062, "relaxation_settled": true, "thickest_mixed_layer_angstrom": 0.0, "contact_atoms": 44, "contact_atoms_over_3.6_angstrom_from_the_semiconductors": 30, "structure_from_the_learned_potential": {"lattice_angstrom": [[6.769, 0.0, 0.0], [0.0, 6.769, 0.0], [2.869, 3.377, 36.345]], "species": ["Si", "Si", "Si", "Si", "Si", "Si", "Si", "Si", "Ti", "Ti", "Ti", "Ti", "Ti", "Ti", "As", "As", "As", "As", "B", "B", "B", "B", "As", "As", "As", "As", "B", "B", "B", "B", "As", "As", "As", "As", "B", "B", "B", "B", "As", "As", "As", "As", "B", "B", "B", "B", "As", "As", "As", "As", "B", "B", "B", "B", "As", "As", "As", "As", "B", "B", "B", "B", "As", "As", "As", "As", "B", "B", "B", "B", "As", "As", "As", "As", "B", "B", "B", "B", "As", "As", "As", "As", "B", "B", "B", "B", "As", "As", "As", "As", "Ti", "Ti", "Ti", "Ti", "Ti", "Ti", "Si", "Si", "Si", "Si", "Si", "Si", "Si", "Si", "Ti", "Ti", "Ti", "Ti", "Si", "Si", "Si", "Si", "Si", "Si", "Si", "Si", "Ti", "Ti", "Ti", "Ti"], "cartesian_positions_angstrom": [[3.283, 3.389, -16.137], [3.283, 0.004, -16.137], [0.849, 1.698, -15.521], [0.849, 5.083, -15.521], [6.014, 3.389, -15.046], [6.014, 0.005, -15.046], [3.738, 1.697, -14.43], [3.738, 5.082, -14.43], [1.828, 3.39, -13.979], [1.828, 0.006, -13.98], [6.077, 5.081, -13.231], [6.077, 1.696, -13.231], [3.308, 1.695, -11.948], [3.308, 5.079, -11.948], [1.516, 3.386, -11.437], [1.516, 6.77, -11.437], [5.201, 0.002, -11.43], [5.201, 3.387, -11.43], [3.397, 3.386, -10.258], [3.397, 6.771, -10.258], [6.748, 0.003, -10.074], [6.748, 3.387, -10.074], [3.39, 5.079, -8.992], [3.39, 1.694, -8.992], [6.768, 5.08, -8.927], [6.768, 1.695, -8.927], [1.691, 5.078, -7.774], [1.691, 1.694, -7.774], [5.083, 1.696, -7.766], [5.083, 5.08, -7.767], [1.712, 3.386, -6.576], [1.712, 0.001, -6.578], [5.06, 0.003, -6.574], [5.06, 3.387, -6.574], [3.385, 3.385, -5.369], [3.385, 6.77, -5.37], [0.002, 3.385, -5.392], [0.002, 6.77, -5.393], [3.385, 5.078, -4.18], [3.385, 1.693, -4.179], [0.001, 5.078, -4.193], [0.001, 1.693, -4.193], [5.077, 1.692, -2.992], [5.077, 5.077, -2.992], [1.692, 1.692, -2.992], [1.692, 5.077, -2.992], [5.077, 3.384, -1.795], [5.077, 6.769, -1.795], [1.692, 3.384, -1.795], [1.692, 6.769, -1.795], [0.0, 6.769, -0.598], [0.0, 3.384, -0.598], [3.384, 6.769, -0.598], [3.384, 3.384, -0.598], [0.0, 1.692, 0.598], [0.0, 5.077, 0.598], [3.384, 1.692, 0.598], [3.384, 5.077, 0.598], [1.692, 5.077, 1.795], [1.692, 1.692, 1.795], [5.077, 5.077, 1.795], [5.077, 1.692, 1.795], [1.692, 6.769, 2.992], [1.692, 3.384, 2.992], [5.077, 6.769, 2.992], [5.077, 3.384, 2.992], [3.39, 3.382, 4.19], [3.39, 6.768, 4.19], [-0.007, 3.383, 4.182], [-0.007, 6.769, 4.182], [3.39, 5.075, 5.386], [3.39, 1.691, 5.388], [-0.006, 5.076, 5.371], [-0.006, 1.692, 5.373], [1.681, 5.076, 6.554], [1.681, 1.691, 6.557], [5.086, 5.074, 6.598], [5.086, 1.69, 6.6], [1.677, 6.767, 7.724], [1.677, 3.385, 7.724], [5.092, 3.384, 7.795], [5.092, 6.767, 7.795], [3.327, 6.765, 8.933], [3.327, 3.38, 8.933], [0.065, 6.766, 9.02], [0.065, 3.381, 9.02], [3.286, 1.689, 10.186], [3.286, 5.073, 10.185], [0.223, 5.073, 10.287], [0.223, 1.689, 10.287], [5.085, 3.382, 10.733], [5.085, 6.766, 10.733], [1.969, 3.382, 11.845], [1.969, 6.766, 11.845], [6.314, 1.689, 12.763], [6.314, 5.074, 12.763], [4.369, 3.382, 13.138], [4.369, 6.767, 13.138], [2.146, 1.69, 13.72], [2.146, 5.074, 13.72], [0.544, 3.382, 14.25], [0.544, 6.766, 14.25], [4.836, 5.075, 14.866], [4.836, 1.69, 14.866], [2.957, 3.382, 15.442], [2.957, 6.767, 15.442], [0.392, 5.074, 16.14], [0.392, 1.689, 16.14], [5.272, 3.381, 16.669], [5.272, 6.765, 16.669], [2.894, 5.075, 17.314], [2.894, 1.691, 17.314], [1.326, 3.382, 17.751], [1.326, 6.767, 17.751], [5.727, 5.074, 18.399], [5.727, 1.69, 18.399], [3.845, 3.382, 18.924], [3.845, 6.766, 18.924], [1.272, 5.073, 19.62], [1.272, 1.689, 19.62]]}, "structure_relaxed_in_r2scan": {"lattice_angstrom": [[6.769, 0.0, 0.0], [0.0, 6.769, 0.0], [2.89, 3.378, 36.491]], "species": ["Si", "Si", "Si", "Si", "Si", "Si", "Si", "Si", "Ti", "Ti", "Ti", "Ti", "Ti", "Ti", "As", "As", "As", "As", "B", "B", "B", "B", "As", "As", "As", "As", "B", "B", "B", "B", "As", "As", "As", "As", "B", "B", "B", "B", "As", "As", "As", "As", "B", "B", "B", "B", "As", "As", "As", "As", "B", "B", "B", "B", "As", "As", "As", "As", "B", "B", "B", "B", "As", "As", "As", "As", "B", "B", "B", "B", "As", "As", "As", "As", "B", "B", "B", "B", "As", "As", "As", "As", "B", "B", "B", "B", "As", "As", "As", "As", "Ti", "Ti", "Ti", "Ti", "Ti", "Ti", "Si", "Si", "Si", "Si", "Si", "Si", "Si", "Si", "Ti", "Ti", "Ti", "Ti", "Si", "Si", "Si", "Si", "Si", "Si", "Si", "Si", "Ti", "Ti", "Ti", "Ti"], "cartesian_positions_angstrom": [[3.28, 3.388, -16.193], [3.28, 0.003, -16.193], [0.876, 1.696, -15.568], [0.876, 5.08, -15.568], [6.027, 3.388, -15.092], [6.027, 0.003, -15.092], [3.799, 1.696, -14.465], [3.799, 5.08, -14.465], [1.842, 3.388, -14.008], [1.842, 0.003, -14.008], [6.122, 5.08, -13.257], [6.122, 1.696, -13.257], [3.272, 1.695, -12.019], [3.272, 5.08, -12.019], [1.494, 3.388, -11.491], [1.494, 6.772, -11.491], [5.215, 0.003, -11.468], [5.215, 3.387, -11.468], [3.39, 3.387, -10.25], [3.39, 6.771, -10.25], [6.749, 0.002, -10.096], [6.749, 3.387, -10.095], [3.388, 5.079, -9.016], [3.388, 1.694, -9.016], [6.767, 5.079, -8.939], [6.767, 1.694, -8.939], [1.698, 5.078, -7.785], [1.698, 1.694, -7.785], [5.07, 1.694, -7.779], [5.07, 5.078, -7.779], [1.709, 3.386, -6.587], [1.709, 0.002, -6.588], [5.059, 0.002, -6.585], [5.059, 3.386, -6.584], [3.384, 3.385, -5.375], [3.384, 6.77, -5.376], [0.0, 3.385, -5.399], [0.0, 6.77, -5.4], [3.384, 5.078, -4.183], [3.384, 1.692, -4.183], [0.001, 5.078, -4.196], [0.001, 1.693, -4.196], [5.077, 1.692, -2.992], [5.077, 5.077, -2.992], [1.692, 1.692, -2.992], [1.692, 5.077, -2.992], [5.077, 3.384, -1.795], [5.077, 6.769, -1.795], [1.692, 3.384, -1.795], [1.692, 6.769, -1.795], [0.0, 6.769, -0.598], [0.0, 3.384, -0.598], [3.384, 6.769, -0.598], [3.384, 3.384, -0.598], [0.0, 1.692, 0.598], [0.0, 5.077, 0.598], [3.384, 1.692, 0.598], [3.384, 5.077, 0.598], [1.692, 5.077, 1.795], [1.692, 1.692, 1.795], [5.077, 5.077, 1.795], [5.077, 1.692, 1.795], [1.692, 6.769, 2.992], [1.692, 3.384, 2.992], [5.077, 6.769, 2.992], [5.077, 3.384, 2.992], [3.388, 3.384, 4.19], [3.388, 6.768, 4.19], [-0.003, 3.384, 4.183], [-0.003, 6.768, 4.183], [3.388, 5.076, 5.39], [3.388, 1.692, 5.389], [-0.001, 5.076, 5.377], [-0.001, 1.692, 5.376], [1.684, 5.076, 6.567], [1.684, 1.691, 6.566], [5.088, 5.076, 6.59], [5.088, 1.692, 6.59], [1.682, 6.768, 7.754], [1.682, 3.383, 7.754], [5.087, 3.384, 7.787], [5.087, 6.768, 7.787], [3.348, 6.768, 8.935], [3.348, 3.383, 8.935], [0.047, 6.768, 9.002], [0.047, 3.384, 9.002], [3.308, 1.691, 10.214], [3.308, 5.075, 10.214], [0.241, 5.076, 10.291], [0.241, 1.691, 10.291], [5.124, 3.383, 10.823], [5.124, 6.768, 10.823], [1.968, 3.381, 11.944], [1.968, 6.766, 11.944], [6.295, 1.69, 12.788], [6.295, 5.074, 12.788], [4.318, 3.382, 13.164], [4.318, 6.766, 13.164], [2.136, 1.689, 13.801], [2.136, 5.074, 13.801], [0.539, 3.382, 14.298], [0.539, 6.766, 14.298], [4.825, 5.074, 14.907], [4.825, 1.69, 14.907], [2.93, 3.382, 15.521], [2.93, 6.766, 15.521], [0.396, 5.074, 16.19], [0.396, 1.689, 16.19], [5.262, 3.382, 16.734], [5.262, 6.766, 16.734], [2.901, 5.074, 17.395], [2.901, 1.689, 17.395], [1.334, 3.382, 17.828], [1.334, 6.766, 17.828], [5.751, 5.074, 18.474], [5.751, 1.689, 18.474], [3.856, 3.382, 19.025], [3.856, 6.766, 19.025], [1.308, 5.074, 19.707], [1.308, 1.689, 19.707]]}}], "notes_on_the_results": {"notes": ["in cells 1 and 2 the two interfaces together are rich in the semiconductor's anions, as the search could choose among a face's endings and add atoms; a real contact with fewer to draw on could have another barrier", "the search could add or remove atoms at the chemical potentials given, as if from a reservoir, and the interface energy includes what that gained; had the two crystals been their only source, with pure elements left over, the same cells would give 1.54 J/m², or less if those elements reacted in turn"]}, "run_times": ["structure search with the learned potential PET-MAD, 3 runs (120 to 169 atoms): 415 to 960 s each on 16 vCPUs (AMD EPYC, Intel Xeon).", "r²SCAN relaxation in our DFT code, 2 runs (120 to 132 atoms): 73 to 152 s each on 16 vCPUs (AMD EPYC, Intel Xeon).", "r²SCAN single point in our DFT code (132 atoms): 229 s on 16 vCPUs (AMD EPYC).", "r²SCAN single point in our DFT code (120 atoms): 126 s on 16 vCPUs (AMD EPYC)."]}